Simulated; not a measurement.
{"formula": "RbPtUS3", "space_group": "Cmcm", "property": "magnetic ground state among collinear orders", "method": {"name": "r²SCAN", "program": "dft", "known_error": "On compounds of Ce, Yb and the actinides in our tests, it told rightly whether a magnet has a net moment or is an antiferromagnet in 29 of 41, and gave moments to 30 of 43 that have no magnetic order. Its competing phases and elements may have used any of our builds. Put on one zero, their energies agreed within 0.13 meV per atom in nine of ten, but about one magnetic run in fifty ended in another state."}, "notes": ["The moments are spins alone, and a site's is that within a sphere whose radius is about 0.4 of its atom's shortest bond.", "A label such as S1 counts that element's sites, in the structure's order.", "The values with spin–orbit coupling rest on a further run, with no atom moved and the spins started along c. All the others leave it out. A small change in an actinide's spin doesn't show that the coupling matters little.", "The polarisation is averaged over about 0.1 eV.", "A partly filled 5f shell has several states in r²SCAN, and a calculation can end in one that is up to 0.1 eV per atom above the lowest, with another gap and another ranking of the magnetic orders.", "The moments on uranium are the spins alone, without the orbital moment, which opposes the spin and is usually as large or larger. The real moments on uranium, and their order, may be quite different, or they may vanish.", "r²SCAN puts the filled 5f levels of uranium too high and the empty ones too low, which can close a gap, and then makes its magnetic order and spin polarisation unreliable.", "r²SCAN can give a metal moments that are too large, or that the real one lacks, and can choose the wrong order."], "caution": "Some of these results are doubtful; see the notes after them.", "structure": {"cell": {"a": 3.919, "b": 14.803, "c": 10.246}, "sites": [["Rb", "4c", 0, 0.2559, 0.25], ["Pt", "4c", 0, 0.5338, 0.25], ["U", "4a", 0, 0, 0], ["S", "4c", 0, 0.9416, 0.25], ["S", "8f", 0, 0.3777, 0.551]], "relaxed_in": "r²SCAN", "starting_structure": "a calculated one from the Alexandria database"}, "values": {"magnetic_order": "ferromagnetic", "kind_of_order_is_decided_in_this_method": false, "net_moment_μB_per_formula_unit": 1.36, "magnetisation_T": 0.11, "site_moments_μB": {"Pt": -0.16, "U": 1.62, "S1": -0.08, "S2": -0.08}, "spin_polarisation_at_fermi_level_percent": 39, "with_spin_orbit": {"sizes_of_spin_moments_μB": {"Pt": 0.12, "U": 1.48}, "net_spin_moment_μB_per_formula_unit": 1.31}, "without_it_on_the_same_k_points": {"sizes_of_spin_moments_μB": {"Pt": 0.21, "U": 1.61}, "net_spin_moment_μB_per_formula_unit": 1.25}, "list_of_orders": [{"order": "spins opposed in none of the U–U pairs at 3.92 Å, none at 5.12 Å and all at 7.66 Å", "energy_meV_per_magnetic_atom": -0.3}, {"order": "parallel spins", "energy_meV_per_magnetic_atom": 0}, {"order": "spins opposed in none of the U–U pairs at 3.92 Å, half at 5.12 Å and none at 7.66 Å", "energy_meV_per_magnetic_atom": 13.1}, {"order": "spins opposed in none of the U–U pairs at 3.92 Å, half at 5.12 Å and all at 7.66 Å", "energy_meV_per_magnetic_atom": 13.2}, {"order": "spins opposed in none of the U–U pairs at 3.92 Å, all at 5.12 Å and all at 7.66 Å", "energy_meV_per_magnetic_atom": 20}]}, "ground_state": {"method": "r²SCAN", "program": "dft", "energy_above_hull_meV_per_atom": 37}, "notes_on_the_results": {"notes": ["By their coarse meshes of k-points, the list's energies can be several meV off.", "One compound that might be among its lowest competing phases, Rb₂Pt₄U₆S₁₇ (structure by analogy, space group P4/mnc, with 58 atoms in its primitive cell), went uncalculated, so the energy above the hull may be too low.", "The magnetic order is undecided, since the lowest states are too close to rank with confidence. One of them has opposed spins and no net moment, and the values are for another. The pairs that S bridges at over 140° are U–S–U at 5.12 Å (143°), all parallel.", "No state is clearly lower than this one, of those found from ten collinear starts. The list's distances and energies, per U, are from rougher runs with fewer k-points, on the structure relaxed from parallel spins. With the full k-points, and relaxed only where that promised a gain, the best other state lies 0.3 meV per U lower. That is so slight that parallel spins are shown by convention. The list leaves out further states, from +20 up."]}}